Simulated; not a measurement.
{"formula": "CuSiF6·4H2O", "space_group": "P2_1/c", "property": "surface energy and band edges", "of": {"face": "(0 0 1)", "termination": "FH2, with FO at 0.62 Å beneath it as cut"}, "method": {"name": "r²SCAN+rVV10 on a slab, with HSE06 for the band edges that are marked so", "program": "dft", "known_error": "Magnets with a gap are untested, and on ten faces of other crystals ionisation energies were on average 0.8 eV too low in r²SCAN and 0.4 eV off in HSE06, and up to 1.7 and 1.1 too low."}, "notes": ["The slab was started in the crystal's magnetic order, and no other was tried at the face.", "The band edges are the crystal's own, and leave out the face's states in the gap.", "Layers, chains or molecules can stay where the learned potential left them, with forces under the limit, so the outer atoms' moves are unsure.", "The moments are sizes, for each element's outermost atoms, however deep those lie. Each is within a sphere whose radius is about 0.4 of its atom's shortest bond, so a change in that bond at the face changes the value by that alone.", "The slab's atoms weren't shaken in DFT, so any distortion that orders the orbitals at the face may have been missed. In our tests with a U on six faces whose ions have a choice of orbitals, shaking lowered two surface energies, by 12 and 23%.", "The slab is bare and stoichiometric. A learned potential (PET-OMat) chose its cut and starting positions, from which r²SCAN+rVV10 relaxed it, with its middle held. A reconstruction may have been missed.", "The remaining notes are on the crystal's structure and ground state.", "Without a U, the gap in r²SCAN+rVV10 of a compound with moments on an open d shell can be several times too narrow.", "r²SCAN+rVV10 can choose the wrong magnetic order, or give one to a crystal that really has none."], "caution": "Some of these results are doubtful; see the notes after them.", "values": {"surface_energy_J_per_m2": 0.39, "ionisation_energy_eV": 6.52, "electron_affinity_eV": 4.54, "ionisation_energy_hse06_eV": 8.36, "electron_affinity_hse06_eV": 3.19, "gap_at_face_eV": 0.9, "filled_surface_states_above_valence_top_eV": 0.19, "empty_surface_states_below_conduction_bottom_eV": 0.89, "tensile_surface_stress_averaged_over_directions_N_per_m": 0.6, "outer_atoms_move_out_from_slab_middle_A": {"F": -0.21, "H": {"least": -1.16, "greatest": -0.04}}, "moment_within_spheres_of_topmost_atoms_μB": {"Cu": 0.74}, "their_moment_within_spheres_in_the_crystal_μB": {"Cu": 0.75}}, "structure": {"cell": {"a": 5.157, "b": 9.436, "c": 7.16, "beta": 105.68}, "sites": [["Cu", "2a", 0, 0, 0], ["H", "4e", 0.219, 0.1432, 0.7854], ["H", "4e", 0.2168, 0.2329, 0.9666], ["H", "4e", 0.2433, 0.7227, 0.4554], ["H", "4e", 0.2457, 0.6224, 0.2827], ["Si", "2d", 0.5, 0, 0.5], ["O", "4e", 0.1104, 0.1644, 0.8749], ["O", "4e", 0.2577, 0.6233, 0.4213], ["F", "4e", 0.2462, 0.6028, 0.0374], ["F", "4e", 0.2971, 0.0614, 0.2929], ["F", "4e", 0.4025, 0.1369, 0.6223]], "relaxed_in": "r²SCAN+rVV10", "starting_structure": "a measured one, of the deuterated compound, from the Crystallography Open Database", "slab": {"atoms": 120, "thickness_A": 20.7, "surface_cell": {"a": 5.16, "b": 9.44, "gamma": 90.0}}}, "ground_state": {"method": "r²SCAN+rVV10", "program": "dft", "energy_above_hull_meV_per_atom": 0, "magnetic_order": "ferromagnetic", "kind_of_order_is_decided_in_this_method": false}, "notes_on_the_results": {"notes": ["Relaxing moves H atoms by up to 1.2 Å, so the values are of a face that has rearranged, and may no longer end as it was cut.", "The cut breaks 4.1 Cu–F (2.31 Å) bonds per nm², besides 4.1 H–F (1.69 Å) contacts and 4.1 H···F (1.77 Å) hydrogen bonds, for the two new faces together.", "The remaining notes are on the crystal's structure and ground state.", "Its volume ends 5% smaller than in the measured structure from which it began. The calculation leaves out thermal and zero-point expansion.", "The magnetic order is undecided, since the lowest states are too close to rank with confidence."]}, "run_times": {"this_property": ["The learned potential PET-OMat, first guess at the structure, which DFT may not use (40 atoms): 15 s on 4 vCPUs (AMD EPYC).", "The learned potential PET-OMat, screening and relaxations of candidate slabs, 4 runs: from 2.4 min (at most 96 atoms, 1 face) to 20 min (at most 200 atoms, 10 faces) on 16 vCPUs (AMD EPYC), summing to 33 min.", "r²SCAN+rVV10 relaxation in a fixed cell, 6 runs (spin-polarised, cell with vacuum): from 78 s (120 atoms, 8 k-points, 6 steps) to 4.9 min (160 atoms, 4 k-points, 7 steps) on 16 vCPUs, summing to 16 min.", "r²SCAN+rVV10 single point, 13 runs (spin-polarised): from 8 s (40 atoms, 36 k-points) to 2.6 min (160 atoms, 6 k-points, cell with vacuum) on 16 vCPUs, summing to 15 min.", "r²SCAN+rVV10 single point with band energies, 4 runs (spin-polarised): from 18 s (40 atoms, 24 k-points, bands at 1 k-point) to 11 min (240 atoms, 6 k-points, bands at 14 k-points, cell with vacuum) on 16 vCPUs, summing to 20 min.", "HSE06 single point with band energies (40 atoms, 24 k-points, bands at 2 k-points, spin-polarised): 64 s on 16 vCPUs (Intel Xeon).", "HSE06 single point, 3 runs (spin-polarised, cell with vacuum): from 3.1 min (80 atoms, 6 k-points) to 14 min (160 atoms, 4 k-points) on 16 vCPUs (Intel Xeon), summing to 25 min.", "Together these used 29 vCPU-hours.", "These runs were for 3 cuts of its faces together."]}}